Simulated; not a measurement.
{"formula": "PbSbO2At", "space_group": "Cmcm", "property": "relaxed structure and formation energy", "method": {"name": "r²SCAN", "program": "dft", "known_error": "On oxides and halides in our tests, it missed measured formation enthalpies by 0.07 eV per atom and volumes by 1% on average."}, "notes": ["A learned potential took the relaxation's first steps, and DFT finished it. No distortion of lower symmetry was looked for, except any that an order of spins or orbitals brings, so the crystal may be unstable against one.", "The values with spin–orbit coupling rest on a further run, with no atom moved. All the others leave it out. In our tests on four compounds of Pb, formation energies lay 0.12 eV per atom below measured enthalpies on average without the coupling, and 0.03 below with it.", "The hull is built from a list of measured and predicted phases of these elements, in the same method. Most of those were relaxed by a learned potential and then loosely by DFT, which in a few left the potential's cell as it was.", "Nearly all the compounds of At from which the hull is built are copies of like elements' compounds, so a missing competing phase is likelier than usual.", "Spin–orbit coupling, left out unless a result names it, is strong in At. In our r²SCAN tests it raised four astatides' formation energies by 0.2 eV per At atom, lowered KAtF₄'s by as much, and narrowed the astatides' gaps by up to 0.9 eV.", "Astatine has no stable isotope, so this crystal is radioactive.", "The gap in r²SCAN is typically 20 to 30% too narrow, by our tests.", "With spin–orbit coupling a gap in r²SCAN is usually too narrow, so it needn't be nearer the real one than the gap without."], "structure": {"cell": {"a": 5.856, "b": 14.081, "c": 5.586}, "sites": [["Pb", "4c", 0, 0.0982, 0.25], ["Sb", "4c", 0, 0.4325, 0.25], ["O", "8e", 0.2805, 0, 0], ["At", "4c", 0, 0.757, 0.25]], "relaxed_in": "r²SCAN", "before_relaxation": {"source": "a guess, made by putting other elements into another crystal's structure, with its cell estimated from like compounds, by learned potentials and a fit to DFT's volumes", "space_group": "Cmcm", "cell": {"a": 5.87, "b": 13.834, "c": 5.611}, "sites": [["Pb", "4c", 0, 0.0958, 0.25], ["Sb", "4c", 0, 0.4318, 0.25], ["O", "8e", 0.2815, 0, 0], ["At", "4c", 0, 0.754, 0.25]]}}, "values": {"formation_energy_eV_per_atom": -1.15, "energy_above_hull_meV_per_atom": 0, "band_gap_eV": 1.75, "gap_is_direct": false, "least_direct_gap_eV": 2.25, "density_g_per_cm3": 8.23, "volume_Å3_per_atom": 23.03, "magnetic_order": "none", "formation_energy_with_spin_orbit_eV_per_atom": -1.051, "band_gap_with_spin_orbit_eV": 1.25, "least_direct_gap_with_spin_orbit_eV": 1.46, "dimensions_of_bonding": 3, "is_polar": false, "nearest_neighbours_Å": {"Sb–O": 2.12, "Pb–O": 2.56, "Pb–At": 3.46}, "neighbours": {"Pb": "4 O at 2.56 Å and 4 At (2 at 3.46 and 2 at 3.68 Å) [PbO₄At₄ square antiprism]", "Sb": "4 O at 2.12 Å [SbO₄, all to one side, with angles of 75, 82 and 127°]", "O": "2 Sb at 2.12 Å (105° apart) and 2 Pb at 2.56 Å", "At": "4 Pb (2 at 3.46 and 2 at 3.68 Å)"}, "shortest_distances_of_other_pairs_Å": {"Sb–Sb": 3.38, "Pb–Sb": 3.74, "Pb–Pb": 3.93}, "lowest_mixture_of_other_formulas": [{"formula": "Sb2O3", "space_group": "Fd-3m", "share_of_atoms": 0.5, "formation_energy_eV_per_atom": -1.406, "structure_is_from": "the Materials Project"}, {"formula": "Pb3O2At2", "space_group": "Pnma", "share_of_atoms": 0.35, "formation_energy_eV_per_atom": -1.013, "structure_is_by_analogy": true}, {"formula": "PbAt2", "space_group": "R-3m", "share_of_atoms": 0.15, "formation_energy_eV_per_atom": -0.602, "structure_is_by_analogy": true}], "energy_above_that_mixture_meV_per_atom": -2}, "notes_on_the_results": {"notes": ["Through its 4 O, Pb shares edges with 2 Pb and 2 Sb, and corners with 4 Sb. Through its 4 O, Sb shares edges with 2 Pb and 2 Sb, and corners with 4 Pb. That count leaves out At.", "The formation energy is relative to fcc Pb, rhombohedral Sb, O₂ molecules and solid At₂ (a calculated form, as the solid has never been made).", "Another structure of this formula, one built by analogy with a form of PbSbO₂I, in space group I4mm, lies 78 meV per atom above the crystal.", "The relaxed crystal is itself among the listed phases, one built by analogy with a form of PbSbO₂I.", "No moments survive from a start with parallel spins.", "The band gap is indirect, from the zone-boundary point k = (0.5, 0.5, 0.5) to Γ. The least direct gap lies at Γ. Here k is in the reciprocal axes of the conventional cell."]}, "run_times": {"relaxation_and_ground_state": ["The learned potential PET-MAD, first guess at the structure, which DFT may not use (10 atoms): 11 s on 4 vCPUs (AMD EPYC).", "r²SCAN single point, 2 runs (10 atoms): 13 s (36 k-points) and 45 s (48 k-points, spin-polarised) on 4 vCPUs (Intel Xeon).", "r²SCAN relaxation (10 atoms, 48 k-points, 16 steps): 2.4 min on 4 vCPUs (Intel Xeon).", "r²SCAN relaxation (10 atoms, 160 k-points, 2 steps): 17 s on 16 vCPUs (Intel Xeon).", "r²SCAN single point with band energies, 4 runs (10 atoms, 48 k-points): from 18 s (bands at 11 k-points) to 47 s (bands at 73 k-points) on 4 vCPUs (Intel Xeon), summing to 1.7 min.", "r²SCAN+SOC single point with band energies, 2 runs (10 atoms, 36 k-points): 32 s (bands at 11 k-points) and 6.3 min (with a search for the band edges over many further k-points) on 16 vCPUs (Intel Xeon).", "Together these used 2.2 vCPU-hours."]}}